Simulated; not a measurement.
{"formula": "HfNiPd", "space_group": "I4mm", "property": "Bader charges", "method": {"name": "r²SCAN, with Bader's analysis of the density", "program": "our DFT code", "known_error": "In our tests on over 100 crystals, our DFT code's and VASP's mean charges of an element differed by 0.01 e in the median, and by about 0.3 e at most, in perchlorates, where our DFT code's match a calculation with all the electrons."}, "notes": ["A Bader charge is not an oxidation state: in a salt it's usually smaller, and in an alloy it also counts how the atoms share the space.", "Our own script averages the atoms' charges, and gives any maximum of the density on a bond between two like atoms of a non-metal or metalloid to those atoms.", "Electrons between the atoms, as in an electride, count as an atom's unless the density has a maximum there.", "The values leave out spin–orbit coupling."], "values": {"mean_charges_e": {"Hf": 1.64, "Ni": -0.66, "Pd": -0.97}, "mean_basin_volumes_Å3": {"Hf": 12.9, "Ni": 14.6, "Pd": 18.7}}, "structure": {"cell": {"a": 3.292, "c": 8.521}, "sites": [["Hf", "2a", 0, 0, 0], ["Ni", "2a", 0, 0, 0.3484], ["Pd", "2a", 0, 0, 0.6751]], "relaxed_in": "r²SCAN", "starting_structure": "a calculated one from the Alexandria database"}, "ground_state": {"method": "r²SCAN", "program": "our DFT code", "energy_above_hull_meV_per_atom": 100, "magnetic_order": "none"}, "run_times": {"this_property": ["Our DFT code, r²SCAN single point with Bader charges (3 atoms, 4,608 k-points): 38 s on 4 vCPUs (Intel Xeon)."]}}